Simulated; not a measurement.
{"title": "First ligand exchange, on amorphous InGaZnO₄ with 6.9 OH per nm²: SiHCl₃ binds at O–H and loses Cl as HCl", "sort": "first ligand exchange", "process": "Steps of this sort occur in a precursor's half-cycle of atomic layer deposition. These molecules and this surface are one of many combinations that were calculated for comparison, and need not be a working process.", "equation": "O–H* + SiHCl₃ → O–SiHCl₂* + HCl", "notation": "A star marks what is bound to the surface.", "surface": "amorphous InGaZnO₄ with 6.9 OH per nm²", "molecules": ["SiHCl₃, trichlorosilane (TCS)", "HCl, hydrogen chloride"], "series": [{"series": "on several surfaces: SiHCl₃ binds at X–H and loses Cl as HCl", "what_changes": "the surface", "here": "amorphous InGaZnO₄ with 6.9 OH per nm²"}, {"series": "on amorphous InGaZnO₄ with 6.9 OH per nm²: SiHL₃ binds at O–H and loses L as HL", "what_changes": "the ligand L", "here": "Cl"}, {"series": "on amorphous InGaZnO₄ with 6.9 OH per nm²: a precursor of Si binds at O–H and loses Cl as HCl", "what_changes": "the rest of the precursor", "here": "SiHCl₃"}, {"series": "on amorphous InGaZnO₄ with 6.9 OH per nm²: SiHCl₃ loses one Cl after another, the first as it arrives from the gas", "what_changes": "the number of ligands already lost", "here": 0}], "method": {"slab": "The slab was cut from a glass that the learned potential PET-MAD-S 1.6 quenched from the melt, and that r²SCAN+rVV10 relaxed to zero stress. Its lower part is held, and carries three split water molecules. That potential placed the water, and annealed the slab, and r²SCAN+rVV10 then chose among several forms. This is one patch of 1.2 nm² of one glass, whose sites differ from each other and from other patches'. For this record DFT relaxed all but the 49 held atoms of the slab's 105 (Ga₁₂In₁₂Zn₁₂H₁₄O₅₅), in a periodic cell of 10.83 by 10.76 Å at 88° (1.16 nm²) that is 27.5 Å high. Any DFT that went into making the slab beforehand, as for its lattice constants, was done in our DFT code, another plane-wave PAW code.", "dft": "Plane-wave PAW DFT in VASP 6.6.1, with a cutoff of 500 eV, the Γ point alone, Gaussian smearing of 0.01 eV and a dipole correction. Each gas is one molecule in a box, at the same cutoff. The PAW datasets are VASP's Cl_h, Ga_d, H_GW, In_d, O_GW_new, Si and Zn_GW, whose projectors are applied in real space on slabs. Structures were converged on r²SCAN+rVV10's own forces, to 0.03 eV/Å unless a doubt says otherwise, by our optimiser, in which a learned potential only chooses the next point. Each energy is then a single point from a fresh start, with its total moment held at a whole number. Where a closed shell on a slab had orbitals that polarise easily, or a narrow gap, a start with opposed moments was tried too, and a triplet if that won, if the gap was narrow or, in r²SCAN+rVV10, if one atom had filled and empty levels close together. A molecule with a small gap was tried at other total moments. Other methods began from r²SCAN+rVV10's moments, and on a slab kept an open shell's total. The lowest state is given, and that search can miss a lower one. The values in HSE06-D3(BJ), rev-vdW-DF2 and RPBE are such single points on r²SCAN+rVV10's structures, and not those methods' own minima or saddles. RPBE has no dispersion term, so can put a state that dispersion binds, as it does a large adsorbed molecule, far too high. Short launches in RPBE start each run, seed its spins, and print the charges of r²SCAN+rVV10's orbitals, which they then hold still. Their energies and forces, of which VASP can warn, aren't used.", "search": "Paths were searched with the potential PET-MAD (PET-MAD-S 1.6, learned from r²SCAN without spin), with D3(BJ) added. From 22 choices of reacting atoms it relaxed 215 poses with the bonds half made, tried to climb from 36 of them to saddles, and drove the bonds from 20 other starts, and found 4 paths, repeats included. The choices were of these sorts: at an OH bonded to one Ga, with that group's own hydrogen; at an OH bonded to two Zn, with that group's own hydrogen; at an OH bonded to one Ga and one In, with that group's own hydrogen; at an OH bonded to one Ga, with the proton of a neighbour, an OH bonded to one Ga; at an OH bonded to two Zn, with the proton of a neighbour, an OH bonded to one In and one Zn; at an OH bonded to one Ga, with the proton of a neighbour, an OH bonded to two Zn; at an OH bonded to one Ga and one In, with the proton of a neighbour, an OH bonded to one Ga and one In. A second learned potential made 186 further searches for saddles and relaxed 200 poses of the adsorbed gas. The path that is given began as the second potential's proposal. 6 of the lowest paths were then tried in DFT. Each saddle has a negative curvature in DFT, and was followed down on both sides. A lower path, or another reaction altogether, may exist. Any barrier between the gas and the path's start wasn't searched for in DFT.", "zero_point_terms": "They are harmonic, from the vibrations of 11 atoms at and around the reacting bonds, with all the others held. Each is for r²SCAN+rVV10's own states, and needn't suit a method whose value is between others. DFT's are from central differences of 0.03 Å, which soften the turning of an X–H, so that a free H₂'s or HF's reads up to about 200i cm⁻¹. "}, "known_errors": ["This sort of step missed our check against measurements. Against 4 measured apparent activation energies, of silanes with silica's OH and of water with Al–CH₃, with zero-point terms added, r²SCAN+rVV10 was off by 0.27 eV on average (31% of their mean size), and too low in 2. On the same structures the error was 0.26 eV (30%) in HSE06-D3(BJ), 0.28 eV (33%) in rev-vdW-DF2, 0.48 eV (56%) in RPBE. Of 5 differences over 0.3 eV between those cases, r²SCAN+rVV10 had the right sign in 3, and was off by 0.45 eV (55%) on average. One reference was measured in supercritical CO₂, and one is our slope through two measured rates. No barrier of a metal precursor, or on a nitride, was checked. As a rough test of energies, one molecule's ligand exchanges in r²SCAN+rVV10 released this share of a whole cycle's measured heat, which includes the film's condensation: 72% for Al₂O₃. These checks, and any counts of repeated searches, are from calculations in our DFT code, another code. On our DFT code's structures for 81 cases, VASP's barriers and energies differed from that code's by a mean 0.016 eV in r²SCAN+rVV10 (1.4% of their mean size), by 0.009 eV or less in HSE06-D3(BJ) and RPBE (under 1%), and by 0.031 eV in rev-vdW-DF2 (3%). In the 38 quickest of 64 cases that were repeated whole, r²SCAN+rVV10's values differed by a median 0.013 eV (1%). But three of those searches ended with another path or site, and had values up to fourfold, or 1.5 eV, apart.", "In 97 random steps of this kind, searched with one potential, a second search with twice the tries found a path more than 0.1 eV lower, or one with no barrier, in 16, where barriers averaged 0.9 eV. Three slower ones hadn't ended, and neither search can find a mechanism that wasn't among its routes.", "In our DFT code, a finer k-mesh moved barriers and reaction energies by under 0.01 eV on average (under 1%), and by 0.17 eV at most.", "Energies are electronic ones, extrapolated to no smearing, with no zero-point, thermal or entropy terms and no spin–orbit coupling. They hold for this slab and coverage, and the slab's size wasn't varied for this case."], "doubts": ["Some of these results are doubtful; see the notes after them."], "reacting_bonds": {"site_and_mechanism": "at an OH bonded to one Ga, with that group's own hydrogen", "bonds_to_form": ["H98–Cl108", "Si106–O97"], "bonds_to_break": ["O97–H98", "Si106–Cl108"]}, "outcome": "Two saddles were found on the path.", "values": [{"quantity": "barrier", "definition": "The energy of saddle 1 less that of the adsorbed complex. It's the path's largest rise from a minimum to a later saddle. The path itself starts 0.94 eV above the latter, and no barrier between those two was calculated.", "eV": null}, {"quantity": "saddle's energy from the gas", "definition": "The energy of saddle 1 less that of the reactants apart. It's negative where the saddle lies below the gas's level.", "eV": {"r²SCAN+rVV10": -0.33, "HSE06-D3(BJ)": -0.42, "rev-vdW-DF2": -0.29, "RPBE": 0.41}, "agreement": "The slab's 3 methods with dispersion agree on the sign, and span 0.13 eV, or 39% of r²SCAN+rVV10's value. RPBE, without dispersion, has the opposite sign to r²SCAN+rVV10.", "zero_point_term_to_add_eV": {"r²SCAN+rVV10": 0.03}}, {"quantity": "reverse barrier", "definition": "The energy of saddle 1 less that of the path's end. It's the largest such rise on the way back from the path's end.", "eV": {"r²SCAN+rVV10": 0.84, "HSE06-D3(BJ)": 0.86, "rev-vdW-DF2": 0.77, "RPBE": 0.63}, "agreement": "The slab's 3 methods with dispersion span 0.09 eV, or 11% of r²SCAN+rVV10's value.", "zero_point_term_to_add_eV": {"r²SCAN+rVV10": 0.07}}, {"quantity": "largest rise", "definition": "Each method's own largest rise from one state to a later one, between the reactants and the products, among the states that it calculated. In r²SCAN+rVV10 it's from the adsorbed complex to saddle 1.", "eV": null}, {"quantity": "adsorption energy", "definition": "The energy of the adsorbed complex less that of the reactants apart. It's negative where the gas binds. The value includes a change of the surface's own, in which Zn60–O61, O61–H99, O67–Zn73 and Zn75–O100 parted. Places near the reacting sites were searched, and DFT also began from the lowest pose of a separate search over the whole face.", "eV": {"r²SCAN+rVV10": -1.35, "HSE06-D3(BJ)": -1.35, "rev-vdW-DF2": -1.04, "RPBE": 0.66}, "agreement": "The slab's 3 methods with dispersion agree on the sign, and span 0.31 eV, or 23% of r²SCAN+rVV10's value. RPBE, without dispersion, has the opposite sign to r²SCAN+rVV10.", "zero_point_term_to_add_eV": {"r²SCAN+rVV10": 0.05}}, {"quantity": "reaction energy", "definition": "The energy of the products apart less that of the reactants apart. It's negative where the step releases energy. The surface after was relaxed from this path's end, and may not be in its lowest form.", "eV": {"r²SCAN+rVV10": -0.69, "HSE06-D3(BJ)": -0.79, "rev-vdW-DF2": -0.62, "RPBE": -0.27}, "agreement": "The slab's 3 methods with dispersion agree on the sign, and span 0.17 eV, or 25% of r²SCAN+rVV10's value. RPBE, without dispersion, has the same sign as r²SCAN+rVV10.", "zero_point_term_to_add_eV": {"r²SCAN+rVV10": -0.09}}, {"quantity": "reaction energy to the lowest product found", "definition": "The same equation's energy, to the lowest product of a separate search over sites and conformers, which a learned potential proposed and DFT relaxed. No path to that product was calculated. This case's series take this value. Its route or site, before it relaxed: at an OH bonded to one Ga, with that group's own hydrogen. In it O66 is bonded to Si106 and Ga81; Si106 is bonded to H107, O66, Cl108 and Cl110. It's the lower of the two in r²SCAN+rVV10, but in RPBE the product of the plain reaction energy lies lower.", "eV": {"r²SCAN+rVV10": -0.87, "HSE06-D3(BJ)": -0.93, "rev-vdW-DF2": -0.75, "RPBE": -0.11}, "agreement": "The slab's 3 methods with dispersion agree on the sign, and span 0.18 eV, or 21% of r²SCAN+rVV10's value. RPBE, without dispersion, has the same sign as r²SCAN+rVV10."}, {"quantity": "reaction energy before anything leaves", "definition": "The energy of the path's end less that of the reactants apart.", "eV": {"r²SCAN+rVV10": -1.18, "HSE06-D3(BJ)": -1.28, "rev-vdW-DF2": -1.07, "RPBE": -0.22}, "agreement": "The slab's 3 methods with dispersion agree on the sign, and span 0.21 eV, or 18% of r²SCAN+rVV10's value. RPBE, without dispersion, has the same sign as r²SCAN+rVV10.", "zero_point_term_to_add_eV": {"r²SCAN+rVV10": -0.03}}, {"quantity": "desorption energy of what leaves", "definition": "The energy of the products apart less that of the path's end. It includes the surface's relaxation afterwards, and no barrier to it was searched for.", "eV": {"r²SCAN+rVV10": 0.49, "HSE06-D3(BJ)": 0.49, "rev-vdW-DF2": 0.44, "RPBE": -0.05}, "agreement": "The slab's 3 methods with dispersion agree on the sign, and span 0.05 eV, or 10% of r²SCAN+rVV10's value. RPBE, without dispersion, has the opposite sign to r²SCAN+rVV10.", "zero_point_term_to_add_eV": {"r²SCAN+rVV10": -0.06}}], "rate_constants": {"about": "log₁₀ of rates in s⁻¹ over one saddle at one site, by harmonic transition-state theory. Each takes its method's energies, and r²SCAN+rVV10's quantum vibrations of the atoms that the zero-point terms cover, with those under 50 cm⁻¹ raised to that. The spread is that of the methods with dispersion. It isn't the whole error, since tunnelling, other paths, anharmonic motion and the other atoms' entropy are left out. None is given where a barrier is too low for the theory, or from a molecule that the method binds by under 3kT. They haven't been checked against measurements, and aren't rates of growth or etching.", "tables": [{"of": "From the gas over saddle 1. It's for a free site and an ideal gas at 1 Torr, and holds while adsorbed molecules mostly desorb again. None is given where they would mostly fill the site.", "rates": [{"celsius": 200, "log10_per_second": {"r²SCAN+rVV10": null, "HSE06-D3(BJ)": null, "rev-vdW-DF2": 3.0, "RPBE": -4.5}}, {"celsius": 300, "log10_per_second": {"r²SCAN+rVV10": 3.0, "HSE06-D3(BJ)": 3.7, "rev-vdW-DF2": 2.6, "RPBE": -3.6}, "spread_in_decades": 1.1}, {"celsius": 400, "log10_per_second": {"r²SCAN+rVV10": 2.7, "HSE06-D3(BJ)": 3.3, "rev-vdW-DF2": 2.4, "RPBE": -2.9}, "spread_in_decades": 0.9}]}, {"of": "Backwards from the path's end over saddle 1. The molecule can desorb instead, so this doesn't rank gases by how readily they react.", "rates": [{"celsius": 100, "log10_per_second": {"r²SCAN+rVV10": -0.1, "HSE06-D3(BJ)": -0.3, "rev-vdW-DF2": 0.8, "RPBE": null}, "spread_in_decades": 1.1}, {"celsius": 200, "log10_per_second": {"r²SCAN+rVV10": 2.5, "HSE06-D3(BJ)": 2.3, "rev-vdW-DF2": 3.3, "RPBE": null}, "spread_in_decades": 1.0}, {"celsius": 300, "log10_per_second": {"r²SCAN+rVV10": 4.2, "HSE06-D3(BJ)": 4.1, "rev-vdW-DF2": 4.8, "RPBE": null}, "spread_in_decades": 0.7}, {"celsius": 400, "log10_per_second": {"r²SCAN+rVV10": 5.4, "HSE06-D3(BJ)": 5.3, "rev-vdW-DF2": 6.0, "RPBE": null}, "spread_in_decades": 0.7}]}]}, "notes": ["Where two minima follow each other on the path, the saddle between them wasn't located. They can differ in conformation or in bonding.", "HSE06-D3(BJ)'s exact exchange is on VASP's coarser grid (PRECFOCK = Fast). "], "states": {"about": "All of these are r²SCAN+rVV10's, unless a key names another method. An atom's number is its place in the cell, and a bonded neighbour is any atom within about 1.3 times the sum of the covalent radii, which at a saddle can be a mere contact. Energies count from the surface before the step, with any arriving gas far away. An imaginary wavenumber is from DFT's curvature along a direction that the optimiser's model gave, so its size is roughly a lower limit. Stiff vibrations are the harmonic ones above 1300 cm⁻¹, of the atoms around the reacting bonds alone. A slab's gap and edges are those of the whole thin slab at its k-points, surface states and underside included, so they aren't the material's own. Where a molecule has no bound empty level, its LUMO is a state of its box. The dipole is the whole cell's, and is positive where its positive end is on top. Bader's charges are from VASP's smooth valence density, in basins that critic2 found, and in tests lay up to 0.23 e from those of our DFT code (about 6% of Si's, and 10% of H's). ", "in_order": [{"state": "the surface before the step", "is": "a minimum", "lengths_Å": {"O97–H98": 0.96}, "stiff_vibrations_per_cm": [3770, 3821], "bonded_neighbours_Å": {"O97": "H98 0.96, Ga83 1.82", "H98": "O97 0.96"}, "bader_charges_e": {"O97": -1.32, "H98": 0.66}, "gap_eV": {"r²SCAN+rVV10": 1.87, "HSE06-D3(BJ)": 3.01}, "band_edges_from_the_vacuum_eV": {"r²SCAN+rVV10": {"highest_filled": -5.86, "lowest_empty": -3.99}, "HSE06-D3(BJ)": {"highest_filled": -6.69, "lowest_empty": -3.68}}, "dipole_e_Å": -0.34}, {"state": "the arriving gas", "is": "a molecule of SiHCl₃", "lengths_Å": {"Si106–Cl108": 2.03}, "stiff_vibrations_per_cm": [2300], "bonded_neighbours_Å": {"Cl108": "Si106 2.03"}, "bader_charges_e": {"Si106": 2.83, "Cl108": -0.74}, "homo_lumo_gap_eV": {"r²SCAN+rVV10": 7.49, "HSE06-D3(BJ)": 8.24}}, {"state": "the adsorbed complex", "is": "a minimum off the path, the lowest that was found with the gas whole, which may lie at another site", "energy_eV": -1.35, "lengths_Å": {"Si106–Cl108": 2.12, "Si106–O61": 1.62, "H107–Zn60": 1.69}, "stiff_vibrations_per_cm": [1719, 3704, 3740], "bonded_neighbours_Å": {"Zn60": "H107 1.69, O78 1.88, O40 1.94, O49 2.05", "O61": "Si106 1.62, Zn75 1.94, Zn73 1.97", "H107": "Si106 1.63, Zn60 1.69", "Cl108": "Si106 2.12"}, "bader_charges_e": {"Zn60": 1.23, "O61": -1.46, "Si106": 2.93, "H107": -0.6, "Cl108": -0.76, "sum over the atoms from the gas": 0.07}, "gap_eV": {"r²SCAN+rVV10": 2.22, "HSE06-D3(BJ)": 3.34}, "dipole_e_Å": -0.64, "other_bonds_since_the_reactants": "Ga58–O67, Zn60–H107, O61–Zn73, O61–Si106, Ga81–O97 and H99–O100 formed, and Zn60–O61, O61–H99, O67–Zn73 and Zn75–O100 parted"}, {"state": "the path's start", "is": "a minimum", "energy_eV": -0.41, "lengths_Å": {"H98–Cl108": 3.03, "Si106–O97": 3.33, "O97–H98": 0.96, "Si106–Cl108": 2.02}}, {"state": "saddle 1", "is": "a saddle", "energy_eV": -0.33, "lengths_Å": {"H98–Cl108": 2.55, "Si106–O97": 2.49, "O97–H98": 0.97, "Si106–Cl108": 2.04}, "angles_deg": {"O97–H98–Cl108": 98, "Si106–Cl108–H98": 77, "H98–O97–Si106": 104, "Cl108–Si106–O97": 77}, "stiff_vibrations_per_cm": [2263, 3753, 3766], "bonded_neighbours_Å": {"O97": "H98 0.97, Ga83 1.85", "H98": "O97 0.97", "Cl108": "Si106 2.04"}, "bader_charges_e": {"O97": -1.3, "H98": 0.65, "Si106": 2.82, "Cl108": -0.73}, "gap_eV": {"r²SCAN+rVV10": 1.82, "HSE06-D3(BJ)": 2.93}, "dipole_e_Å": -0.5}, {"state": "intermediate 1", "is": "a minimum", "energy_eV": -0.78, "lengths_Å": {"H98–Cl108": 2.37, "Si106–O97": 1.73, "O97–H98": 0.98, "Si106–Cl108": 2.16}}, {"state": "intermediate 2", "is": "a minimum", "energy_eV": -0.87, "lengths_Å": {"H98–Cl108": 2.34, "Si106–O97": 1.72, "O97–H98": 0.98, "Si106–Cl108": 2.25}}, {"state": "saddle 2", "is": "a saddle", "energy_eV": -0.78, "lengths_Å": {"H98–Cl108": 1.94, "Si106–O97": 1.69, "Si106–Cl108": 2.68}, "angles_deg": {"O97–H98–Cl108": 133, "Si106–Cl108–H98": 52, "H98–O97–Si106": 101, "Cl108–Si106–O97": 74}, "stiff_vibrations_per_cm": [2342, 2879, 3740], "bonded_neighbours_Å": {"H98": "O97 1.02", "Cl108": "Si106 2.68"}, "bader_charges_e": {"O97": -1.48, "H98": 0.68, "Si106": 2.85, "Cl108": -0.71}, "gap_eV": {"r²SCAN+rVV10": 1.79, "HSE06-D3(BJ)": 2.92}, "dipole_e_Å": -0.74}, {"state": "the path's end", "is": "a minimum", "energy_eV": -1.18, "lengths_Å": {"H98–Cl108": 1.32, "Si106–O97": 1.6, "O97–H98": 1.75, "Si106–Cl108": 3.65}, "stiff_vibrations_per_cm": [2304, 2399, 3786], "bonded_neighbours_Å": {"O97": "Si106 1.60, Ga83 1.87", "H98": "Cl108 1.32", "Cl108": "H98 1.32"}, "bader_charges_e": {"O97": -1.48, "H98": 0.41, "Si106": 2.9, "Cl108": -0.43}, "gap_eV": {"r²SCAN+rVV10": 1.84, "HSE06-D3(BJ)": 2.96}, "dipole_e_Å": -0.46}, {"state": "the surface after the step", "is": "a minimum", "lengths_Å": {"Si106–O97": 1.58}, "stiff_vibrations_per_cm": [2292, 3768], "bonded_neighbours_Å": {"O97": "Si106 1.58, Ga83 1.84"}, "bader_charges_e": {"O97": -1.49, "Si106": 2.91}, "gap_eV": {"r²SCAN+rVV10": 1.83, "HSE06-D3(BJ)": 2.96}, "band_edges_from_the_vacuum_eV": {"r²SCAN+rVV10": {"highest_filled": -5.97, "lowest_empty": -4.14}, "HSE06-D3(BJ)": {"highest_filled": -6.79, "lowest_empty": -3.82}}, "dipole_e_Å": -0.44}, {"state": "the leaving gas", "is": "a molecule of HCl", "lengths_Å": {"H98–Cl108": 1.28}, "stiff_vibrations_per_cm": [2971], "bonded_neighbours_Å": {"H98": "Cl108 1.28", "Cl108": "H98 1.28"}, "bader_charges_e": {"H98": 0.3, "Cl108": -0.3}, "homo_lumo_gap_eV": {"r²SCAN+rVV10": 7.8, "HSE06-D3(BJ)": 8.31}}]}, "structures": {"about": "Positions in Å of the reacting groups and the atoms that hold them, with the vacuum along +z. The slab is periodic in its plane, so two bonded atoms may be printed a cell apart. The minima and saddles are r²SCAN+rVV10's."}, "notes_on_the_results": {"doubts": ["The path's start lies 0.94 eV above the adsorbed complex. No path up to it was converged, so a higher saddle may lie there. Or a much easier way may start from that complex.", "By the adsorbed complex, O61–H99 parted too. The equation doesn't show that, and the energies include it."]}, "run_times": ["search for the step's paths with the learned potential PET-MAD and D3(BJ) (110 atoms): 9,291 s on 16 vCPUs (AMD EPYC).", "first guesses at the step's saddles with the learned potential PET-MAD and D3(BJ) (110 atoms): 680 s on 16 vCPUs (AMD EPYC).", "searches for saddles and their ends with a learned potential, and not DFT, 3 runs (110 atoms): 39 to 591 s each on one shared H100.", "turning groups about their bonds, with no energies: 2 s on 4 vCPUs (Intel Xeon).", "relaxations with a learned potential, and not DFT, 2 runs (108 to 110 atoms): 28 to 40 s each on one shared H100.", "checks of the proposed structures with the learned potential PET-MAD and D3(BJ), 2 runs (110 atoms): 49 to 956 s each on 8 vCPUs (AMD EPYC).", "r²SCAN+rVV10 relaxation in VASP, with the learned potential PET-MAD choosing the steps, 11 runs (105 to 110 atoms): 822 to 4,745 s each on 32 vCPUs (AMD EPYC, Intel Xeon).", "r²SCAN+rVV10 single point in VASP, after a rough start in RPBE, 17 runs (105 to 110 atoms): 578 to 1,023 s each on 32 vCPUs (AMD EPYC).", "r²SCAN+rVV10 relaxation of a molecule in VASP, with the learned potential PET-MAD choosing the steps, 2 runs (2 to 5 atoms): 76 to 131 s each on 8 vCPUs (AMD EPYC).", "r²SCAN+rVV10 single point of a molecule in VASP, after a rough start in RPBE, 2 runs (2 to 5 atoms): 111 to 113 s each on 8 vCPUs (AMD EPYC).", "r²SCAN+rVV10 search for saddles and their ends in VASP, with the learned potential PET-MAD choosing the steps, 2 runs (110 atoms): 12,117 to 24,680 s each on 32 vCPUs (AMD EPYC).", "search for the lowest product with the learned potential PET-MAD and D3(BJ) (110 atoms): 621 s on 16 vCPUs (AMD EPYC).", "relaxations with the learned potential PET-MAD and D3(BJ) (108 atoms): 106 s on 16 vCPUs (Intel Xeon).", "rev-vdW-DF2 single point in VASP, after a rough start in RPBE, 7 runs (105 to 110 atoms): 422 to 898 s each on 16 vCPUs (AMD EPYC, Intel Xeon).", "RPBE single point in VASP, after a rough start in RPBE, 7 runs (105 to 110 atoms): 326 to 729 s each on 16 vCPUs (AMD EPYC, Intel Xeon).", "HSE06-D3(BJ) single point in VASP, after a rough start in RPBE, 7 runs (105 to 110 atoms): 828 to 3,764 s each on 32 vCPUs (AMD EPYC, Intel Xeon).", "rev-vdW-DF2 single point of a molecule in VASP, after a rough start in RPBE, 2 runs (2 to 5 atoms): 35 to 44 s each on 8 vCPUs (AMD EPYC).", "RPBE single point of a molecule in VASP, after a rough start in RPBE, 2 runs (2 to 5 atoms): 18 to 21 s each on 8 vCPUs (AMD EPYC).", "HSE06-D3(BJ) single point of a molecule in VASP, after a rough start in RPBE, 2 runs (2 to 5 atoms): 31 to 33 s each on 8 vCPUs (AMD EPYC).", "r²SCAN+rVV10 force constants by finite differences in VASP, 6 runs (105 to 110 atoms): 5,306 to 9,680 s each on 32 vCPUs (AMD EPYC, Intel Xeon).", "r²SCAN+rVV10 force constants by finite differences in VASP, 2 runs (2 to 5 atoms): 294 to 992 s each on 8 vCPUs (AMD EPYC)."]}